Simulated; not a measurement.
{"formula": "BaSnF4", "space_group": "P4/nmm", "property": "point defect", "of": {"defect": "In on Sn's site"}, "method": {"name": "r²SCAN+rVV10 supercell at one k-point, searched from several starting structures in PBEsol, relaxed in VASP, given its energies by single points in our DFT code, corrected for its size, and set against HSE06's band edges", "program": "VASP 6.6.1 for the supercells' structures, with our DFT code for their energies, our DFT code for the band edges and the permittivity, and pydefect 0.10.1 for the correction", "known_error": "Twenty donors' levels were 0.15 eV from measured ones on average, but the seven deeper than 0.1 eV were 0.4 off and the worst 1.4; formation energies were 0.5 eV off for Schottky and Frenkel pairs, nearly all in halides, and a like calculation of neutral oxygen vacancies was 0.8 eV off. All those tests but the oxygen vacancies' had VASP's energies for the supercells, and not our DFT code's. The cells weren't relaxed again in our DFT code, which would usually change the energies only slightly. A capture's relaxation and emission peak are more sensitive to that."}, "notes": ["Charges from +1 to −1 were calculated, in a supercell of 60 atoms whose images lie 9.6 Å apart. There, at one mean-value k-point, away from Γ, VASP relaxed nine defect structures with PBEsol, and then, with r²SCAN+rVV10, the best at each charge that the defect held. A relaxation stops, often at its first step in the second functional, once it is predicted to gain under 4 meV more in the first or 8 meV in the second, and that gain is counted. One that runs out of steps may have up to 50 meV left. The size correction (after Kumagai and Oba) uses a static permittivity of 8 to 34 by axis.", "The remaining notes are on the crystal's structure and ground state.", "The gap of a halide in r²SCAN+rVV10 is typically 25 to 35% too narrow, by our tests."], "caution": "Some of these results are doubtful; see the notes after them.", "structure": {"origin_choice": 2, "cell": {"a": 4.307, "c": 10.822}, "sites": [["Ba", "2c", 0.25, 0.25, 0.1367], ["Sn", "2c", 0.25, 0.25, 0.6199], ["F", "2a", 0.75, 0.25, 0], ["F", "2c", 0.25, 0.25, 0.8116], ["F", "4f", 0.75, 0.25, 0.3186]], "relaxed_in": "r²SCAN+rVV10", "starting_structure": "a calculated one from the Materials Project"}, "values": {"host_band_gap_eV": 4.4, "stable_charges": [1, -1], "transition_levels": [{"charges": "+1/-1", "above_valence_band_eV": 2.5, "below_conduction_band_eV": 1.9}], "formation_energy_with_fermi_level_at_valence_band_top_eV": {"+1": -1.68, "0": 1.32, "-1": 3.32}, "formation_energy_with_fermi_level_in_mid_gap_eV": 0.52, "growth_for_these_energies": {"favours_the_defect": "most", "chemical_potentials_from_elements_at_0_K_eV": {"In": -0.57, "Sn": 0.0}, "in_equilibrium_with": ["elemental Sn", "solid Ba₃In₂F₁₂ from the Materials Project"]}, "capture_of_a_carrier": {"charge_before": 0, "captures": "electron", "zero_phonon_line_eV": 2.4, "relaxation_energy_eV": null, "mean_phonon_energy_meV": null, "huang_rhys_factor": null, "classical_barrier_to_nonradiative_capture_eV": null, "emission_peak_if_radiative_eV": null, "emission_width_at_300_K_eV": null}}, "ground_state": {"method": "r²SCAN+rVV10", "program": "our DFT code", "energy_above_hull_meV_per_atom": 0, "magnetic_order": "none"}, "notes_on_the_results": {"notes": ["Aligned by the mean electrostatic potential, HSE06's valence-band top lies 0.43 eV below r²SCAN+rVV10's, and its conduction-band bottom 0.19 eV above r²SCAN+rVV10's, whose gap is 3.78 eV with the supercell's settings. These values leave out spin–orbit coupling, which narrows the ground state's gap by 0.02 eV. Unless it is said below, a deep level stays put while those edges move, so its depth changes by that edge's shift.", "The formation energies and levels are from single points in our DFT code with r²SCAN+rVV10, at the same k-point, on the structures that VASP relaxed: the perfect cell's and the defect's at charges of +1, 0 and −1. The elements' energies are our DFT code's too, as the chemical potentials are. The structures, the spins, the orbitals that decide which states count and the relaxation that follows a capture are VASP's. So are r²SCAN's own gap and band edges above, and the energy by which the perfect crystal traps a carrier, which therefore compares only roughly with the energies here.", "The level (+1/−1) takes more than one electron at once (negative U), and there the charge 0 lies 0.50 eV higher.", "At a charge of −1, it has 5 F at 2.29 to 2.42 Å, where Sn had 5 F at 2.07 to 2.25 Å. At a charge of +1, it has 6 F at 2.06 to 2.11 Å, where Sn had 5 F at 2.07 to 2.25 Å, and one F atom has moved 2.1 Å towards the defect's site.", "At a charge of 0 the defect can capture an electron from the conduction-band bottom, which frees 2.40 eV. The energy that the atoms then give to phonons is too sensitive to the small forces that were left on the initial structure, so it isn't given, and nor is what follows from it. Any error in HSE06's gap passes into these energies. This capture is at the level (0/−1), 2.01 eV above the valence-band top and 2.40 eV below the conduction-band bottom. That isn't among the levels above, since the state at a charge of 0 misses being stable by 0.50 eV where it comes nearest. In that state, with one unpaired electron and 60% of the atoms' spin on one In, it has 5 F at 2.13 to 2.21 Å, where Sn had 5 F at 2.07 to 2.25 Å. The electron is taken from its band's edge, though by this method it first traps itself in this crystal, by 0.48 eV, which would lower the zero-phonon line by as much.", "F₂ is taken as no richer than at 1000 K and 1 bar, and all else is at 0 K. With the Fermi level less than 1.68 eV above the valence-band top, or less than 1.08 eV below the conduction-band bottom, its energy is below zero, so it would form until it had pushed the Fermi level back.", "Only the nearest neighbours are listed, so longer bonds may be left out. HSE06 often makes so wide a gap too narrow, by a few tenths of an eV or, in the widest, by over 2 eV, so levels may lie further from one edge or both than is given, and one just inside the true gap may be missed. The edges' error also passes into the formation energies of charged states, and of those with a shallow or localised carrier."]}, "run_times": {"this_property": ["Our DFT code, r²SCAN single point, 2 runs (12 atoms): 11 s (64 k-points) and 20 s (196 k-points) on 4 vCPUs (AMD EPYC).", "Our DFT code, r²SCAN single point with band energies, 5 runs (12 atoms): from 8 s (64 k-points, bands at 4 k-points) to 13 s (64 k-points, bands at 42 k-points) on 4 vCPUs (AMD EPYC), summing to 50 s.", "Our DFT code, HSE06 single point with band energies (12 atoms, 36 k-points, bands at 3 k-points): 40 s on 16 vCPUs (AMD EPYC).", "Our DFT code, r²SCAN DFPT Γ-point phonons, permittivity and Born charges with their ground state (12 atoms, 64 k-points, further k-points of its own for the field's response): 21 s on 16 vCPUs (AMD EPYC).", "pydefect, finite-size charge corrections, 10 runs: 2 to 3 s each on 4 vCPUs (AMD EPYC), summing to 26 s.", "Our DFT code, r²SCAN+rVV10 single point, 4 runs (60 atoms, 1 k-point): from 27 s to 85 s (spin-polarised) on 4 vCPUs (Intel Xeon), summing to 3.3 min.", "Our DFT code, r²SCAN+rVV10 single point with band energies (12 atoms, 147 k-points, bands at 4 k-points): 18 s on 4 vCPUs (Intel Xeon).", "Its runs, timed or not, include those on the perfect crystal, and any on an element, but not those behind its hull of competing phases."]}}